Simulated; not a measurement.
{"series": "Wet etching of MoO₂(OH)–NHMoO₂OH, with 3 further water molecules", "what_changes": "the etchant", "about": "These values are gathered from the members' own records, and the series may have further members that aren't given here. A pair of members is compared in the methods that have both. The methods disagree on it if two put it in opposite orders, each by more than any stated margin, and it's otherwise too close to tell if one is within that margin. Signs are counted likewise. A percentage is null where the mean size is within the margin. Agreement between methods doesn't show that they're right.", "quantities": [{"quantity": "the free-energy barrier at 25 °C, in kJ/mol, as the largest rise from the separate reactants, their complex or an intermediate", "methods_and_checks": ["Each cluster is a free molecule, whose name gives the bond that breaks after a dash, or as atoms 1 and 2 of its SMILES, and one step's rate isn't a film's etch rate. The functionals' values are def2-TZVPD single points by PySCF 2.15.1, in SMD water unless another continuum is named, on B3LYP-D4's structures, which a learned potential proposed, and with B3LYP-D4's vibrations. Any CCSD(T) is Psi4 1.11's DLPNO, with MP2's correction to the basis limit and ωB97M-V's solvation. The separate reactants are the cluster alone, and the etchant with its waters, each at 1 mol/L but for water, which is pure. Every method's barrier is along the path whose top is the lowest found by ωB97M-V, though it may start from a minimum beside that path, and every method's highest free energy is on that same path, which needn't be the lowest by the other methods. These calculations missed their check against measurements. ωB97M-V's barriers are 13 kJ/mol (17%) off on average for molecules in water, and order 49 of 53 clearly different pairs rightly, but its differences are about as far off as the measured ones are large. Against films' etch rates it's 27 kJ/mol (30%) off for Si, Ge and their compounds, and 44 (54%) too low for metals' oxides. It orders only 24 of 35 clear pairs of films rightly, and wrongly makes nitride faster than silica in dilute HF, and Ge slower than Si in H₂O₂.", "A metal starts with at most four neighbours here, fewer than it has in many solids, and so may react far more easily than its film. Its levels include its uptake of water, which is taken to be fast, so they aren't like for like with a nonmetal's. It can take up only the case's own few waters, which it shares with any second metal, so it may still have too few.", {"for": ["OH⁻", "H₃O⁺ (hydrolysis)"], "about": "Water's own path also runs in such a bath, so a barrier above water's doesn't mean that this etchant slows the step."}, {"for": ["HF with H₃O⁺", "HCl"], "about": "The etchant's parts start together, and the cost of bringing them together from a dilute bath is left out."}], "members": [{"member": "water", "note": "Hydrolysis.", "ωB97M-V": 23.7, "PBE0-D3(BJ)": 2.4, "r²SCAN-D4": 6.9, "LC-ωPBE-D3(BJ)": 23.5, "ωB97M-V in C-PCM": 30.0}, {"member": "OH⁻", "note": "Hydrolysis.", "ωB97M-V": 3.1, "PBE0-D3(BJ)": 5.2, "r²SCAN-D4": 1.8, "LC-ωPBE-D3(BJ)": 4.6, "ωB97M-V in C-PCM": 0.0}, {"member": "H₃O⁺ (hydrolysis)", "note": "Hydrolysis.", "ωB97M-V": 34.6, "PBE0-D3(BJ)": 38.4, "r²SCAN-D4": 30.4, "LC-ωPBE-D3(BJ)": 36.1, "ωB97M-V in C-PCM": 37.3}, {"member": "HF", "note": "Binding first. Its record lists a doubt.", "ωB97M-V": 20.7, "PBE0-D3(BJ)": 14.9, "r²SCAN-D4": 10.7, "LC-ωPBE-D3(BJ)": 23.9, "ωB97M-V in C-PCM": 18.4}, {"member": "F⁻", "note": "Binding first.", "ωB97M-V": 27.0, "PBE0-D3(BJ)": 8.4, "r²SCAN-D4": 16.0, "LC-ωPBE-D3(BJ)": 23.9, "ωB97M-V in C-PCM": 34.7}, {"member": "HF₂⁻", "note": "Binding first. Its record lists a doubt.", "ωB97M-V": 20.9, "PBE0-D3(BJ)": 25.7, "r²SCAN-D4": 23.7, "LC-ωPBE-D3(BJ)": 24.9, "ωB97M-V in C-PCM": 25.2}, {"member": "HF with H₃O⁺", "note": "Binding first. Its zero leaves out the coming together of HF and H₃O⁺ from a dilute bath, whose free energy is +21 kJ/mol by ωB97M-V at 1 mol/L, from three waters round each.", "ωB97M-V": 35.6, "PBE0-D3(BJ)": 28.8, "r²SCAN-D4": 27.2, "LC-ωPBE-D3(BJ)": 38.3, "ωB97M-V in C-PCM": 40.6}, {"member": "H₃PO₄", "note": "Binding first. Its record lists a doubt.", "ωB97M-V": 21.0, "PBE0-D3(BJ)": 15.6, "r²SCAN-D4": 20.6, "LC-ωPBE-D3(BJ)": 23.1, "ωB97M-V in C-PCM": 33.5}, {"member": "HCl", "note": "Binding first. Its zero leaves out the coming together of Cl⁻ and H₃O⁺ from a dilute bath, whose free energy is +22 kJ/mol by ωB97M-V at 1 mol/L, from three waters round each.", "ωB97M-V": 27.0, "PBE0-D3(BJ)": 17.2, "r²SCAN-D4": 21.6, "LC-ωPBE-D3(BJ)": 26.1, "ωB97M-V in C-PCM": 34.7}, {"member": "H₂O₂, keeping its O–O bond", "note": "Binding first.", "ωB97M-V": 20.7, "PBE0-D3(BJ)": 8.4, "r²SCAN-D4": 6.9, "LC-ωPBE-D3(BJ)": 19.8, "ωB97M-V in C-PCM": 34.8}], "agreement": {"margin": 4.0, "all methods": {"on_each_member's_sign": {"agree": 8, "disagree": 0, "too_close_to_tell": 2}, "on_each_pair's_order": {"agree": 15, "disagree": 9, "too_close_to_tell": 21}}, "PBE0-D3(BJ) against ωB97M-V": {"on_each_member's_sign": {"agree": 8, "disagree": 0, "too_close_to_tell": 2}, "on_each_pair's_order": {"agree": 20, "disagree": 4, "too_close_to_tell": 21}, "mean_difference": -6.93, "mean_absolute_difference_as_percent_of_the_mean_size": 38.7, "mean_absolute_difference_in_changes_between_members_as_percent_of_their_mean_size": 108.0}, "r²SCAN-D4 against ωB97M-V": {"on_each_member's_sign": {"agree": 9, "disagree": 0, "too_close_to_tell": 1}, "on_each_pair's_order": {"agree": 26, "disagree": 2, "too_close_to_tell": 17}, "mean_difference": -6.85, "mean_absolute_difference_as_percent_of_the_mean_size": 31.6, "mean_absolute_difference_in_changes_between_members_as_percent_of_their_mean_size": 76.7}, "LC-ωPBE-D3(BJ) against ωB97M-V": {"on_each_member's_sign": {"agree": 9, "disagree": 0, "too_close_to_tell": 1}, "on_each_pair's_order": {"agree": 25, "disagree": 0, "too_close_to_tell": 20}, "mean_difference": 0.99, "mean_absolute_difference_as_percent_of_the_mean_size": 8.6, "mean_absolute_difference_in_changes_between_members_as_percent_of_their_mean_size": 26.6}, "ωB97M-V in C-PCM against ωB97M-V": {"on_each_member's_sign": {"agree": 9, "disagree": 0, "too_close_to_tell": 1}, "on_each_pair's_order": {"agree": 23, "disagree": 0, "too_close_to_tell": 22}, "mean_difference": 5.49, "mean_absolute_difference_as_percent_of_the_mean_size": 28.0, "mean_absolute_difference_in_changes_between_members_as_percent_of_their_mean_size": 66.7}}}, {"quantity": "the path's highest free energy above the separate reactants at 25 °C, in kJ/mol", "methods_and_checks": ["Each cluster is a free molecule, whose name gives the bond that breaks after a dash, or as atoms 1 and 2 of its SMILES, and one step's rate isn't a film's etch rate. The functionals' values are def2-TZVPD single points by PySCF 2.15.1, in SMD water unless another continuum is named, on B3LYP-D4's structures, which a learned potential proposed, and with B3LYP-D4's vibrations. Any CCSD(T) is Psi4 1.11's DLPNO, with MP2's correction to the basis limit and ωB97M-V's solvation. The separate reactants are the cluster alone, and the etchant with its waters, each at 1 mol/L but for water, which is pure. Every method's barrier is along the path whose top is the lowest found by ωB97M-V, though it may start from a minimum beside that path, and every method's highest free energy is on that same path, which needn't be the lowest by the other methods. These calculations missed their check against measurements. ωB97M-V's barriers are 13 kJ/mol (17%) off on average for molecules in water, and order 49 of 53 clearly different pairs rightly, but its differences are about as far off as the measured ones are large. Against films' etch rates it's 27 kJ/mol (30%) off for Si, Ge and their compounds, and 44 (54%) too low for metals' oxides. It orders only 24 of 35 clear pairs of films rightly, and wrongly makes nitride faster than silica in dilute HF, and Ge slower than Si in H₂O₂.", "A metal starts with at most four neighbours here, fewer than it has in many solids, and so may react far more easily than its film. Its levels include its uptake of water, which is taken to be fast, so they aren't like for like with a nonmetal's. It can take up only the case's own few waters, which it shares with any second metal, so it may still have too few.", {"for": ["OH⁻", "H₃O⁺ (hydrolysis)"], "about": "Water's own path also runs in such a bath, so a barrier above water's doesn't mean that this etchant slows the step."}, {"for": ["HF with H₃O⁺", "HCl"], "about": "The etchant's parts start together, and the cost of bringing them together from a dilute bath is left out."}], "members": [{"member": "water", "ωB97M-V": 1.1, "PBE0-D3(BJ)": -10.8, "r²SCAN-D4": -21.2, "LC-ωPBE-D3(BJ)": -4.9, "ωB97M-V in C-PCM": -1.4}, {"member": "OH⁻", "ωB97M-V": -78.1, "PBE0-D3(BJ)": -73.9, "r²SCAN-D4": -91.4, "LC-ωPBE-D3(BJ)": -74.5, "ωB97M-V in C-PCM": -103.1}, {"member": "H₃O⁺ (hydrolysis)", "ωB97M-V": 17.4, "PBE0-D3(BJ)": 38.4, "r²SCAN-D4": 24.3, "LC-ωPBE-D3(BJ)": 19.8, "ωB97M-V in C-PCM": -1.3}, {"member": "HF", "ωB97M-V": 1.9, "PBE0-D3(BJ)": 14.6, "r²SCAN-D4": 1.0, "LC-ωPBE-D3(BJ)": -0.5, "ωB97M-V in C-PCM": -5.8}, {"member": "F⁻", "ωB97M-V": -16.7, "PBE0-D3(BJ)": -9.3, "r²SCAN-D4": -31.7, "LC-ωPBE-D3(BJ)": -14.9, "ωB97M-V in C-PCM": -37.6}, {"member": "HF₂⁻", "ωB97M-V": -3.4, "PBE0-D3(BJ)": 8.7, "r²SCAN-D4": -9.6, "LC-ωPBE-D3(BJ)": -2.1, "ωB97M-V in C-PCM": -24.2}, {"member": "HF with H₃O⁺", "ωB97M-V": 6.2, "PBE0-D3(BJ)": 27.7, "r²SCAN-D4": 11.8, "LC-ωPBE-D3(BJ)": 6.1, "ωB97M-V in C-PCM": -3.1}, {"member": "H₃PO₄", "ωB97M-V": 1.4, "PBE0-D3(BJ)": -0.1, "r²SCAN-D4": -8.6, "LC-ωPBE-D3(BJ)": -9.7, "ωB97M-V in C-PCM": -5.2}, {"member": "HCl", "ωB97M-V": -7.9, "PBE0-D3(BJ)": 7.5, "r²SCAN-D4": -2.0, "LC-ωPBE-D3(BJ)": -12.4, "ωB97M-V in C-PCM": -19.6}, {"member": "H₂O₂, keeping its O–O bond", "ωB97M-V": 8.1, "PBE0-D3(BJ)": 7.6, "r²SCAN-D4": -8.0, "LC-ωPBE-D3(BJ)": 3.5, "ωB97M-V in C-PCM": 8.6}], "agreement": {"margin": 4.0, "all methods": {"on_each_member's_sign": {"agree": 2, "disagree": 4, "too_close_to_tell": 4}, "on_each_pair's_order": {"agree": 21, "disagree": 11, "too_close_to_tell": 13}}, "PBE0-D3(BJ) against ωB97M-V": {"on_each_member's_sign": {"agree": 5, "disagree": 1, "too_close_to_tell": 4}, "on_each_pair's_order": {"agree": 32, "disagree": 5, "too_close_to_tell": 8}, "mean_difference": 8.04, "mean_absolute_difference_as_percent_of_the_mean_size": 76.1, "mean_absolute_difference_in_changes_between_members_as_percent_of_their_mean_size": 50.7}, "r²SCAN-D4 against ωB97M-V": {"on_each_member's_sign": {"agree": 4, "disagree": 1, "too_close_to_tell": 5}, "on_each_pair's_order": {"agree": 31, "disagree": 6, "too_close_to_tell": 8}, "mean_difference": -6.54, "mean_absolute_difference_as_percent_of_the_mean_size": 71.9, "mean_absolute_difference_in_changes_between_members_as_percent_of_their_mean_size": 50.1}, "LC-ωPBE-D3(BJ) against ωB97M-V": {"on_each_member's_sign": {"agree": 5, "disagree": 0, "too_close_to_tell": 5}, "on_each_pair's_order": {"agree": 35, "disagree": 1, "too_close_to_tell": 9}, "mean_difference": -1.96, "mean_absolute_difference_as_percent_of_the_mean_size": 26.6, "mean_absolute_difference_in_changes_between_members_as_percent_of_their_mean_size": 21.7}, "ωB97M-V in C-PCM against ωB97M-V": {"on_each_member's_sign": {"agree": 4, "disagree": 0, "too_close_to_tell": 6}, "on_each_pair's_order": {"agree": 33, "disagree": 2, "too_close_to_tell": 10}, "mean_difference": -12.3, "mean_absolute_difference_as_percent_of_the_mean_size": 87.0, "mean_absolute_difference_in_changes_between_members_as_percent_of_their_mean_size": 41.5}}}, {"quantity": "the free energy of the whole reaction with the neutral reagent, between separate molecules with no explicit water at 25 °C, in kJ/mol", "methods_and_checks": ["Each cluster is a free molecule, whose name gives the bond that breaks after a dash, or as atoms 1 and 2 of its SMILES, and one step's rate isn't a film's etch rate. The functionals' values are def2-TZVPD single points by PySCF 2.15.1, in SMD water unless another continuum is named, on B3LYP-D4's structures, which a learned potential proposed, and with B3LYP-D4's vibrations. Any CCSD(T) is Psi4 1.11's DLPNO, with MP2's correction to the basis limit and ωB97M-V's solvation. The separate reactants are the cluster alone, and the etchant with its waters, each at 1 mol/L but for water, which is pure.", "Against eight measured equilibria, ωB97M-V's net reactions are 28 kJ/mol (109%) too favourable for the four in which HF replaces a borate's OH, and 6 (47%) off on average for the rest.", {"for": ["HF"], "about": "Against the NBS tables (Wagman et al., J. Phys. Chem. Ref. Data 11, Suppl. 2, 1982), ωB97M-V in SMD hydrates a lone HF 14 kJ/mol (43%) too weakly, and a water 4 kJ/mol (16%) too strongly, which by itself makes the side with HF too high."}], "members": [{"member": "water", "note": "The form of [NH2][Mo](=[O])(=[O])[OH] that is used has NH₃(Mo) and O(Mo) in place of the named form's NH₂(Mo) and OH(Mo), since none was found that is clearly lower by ωB97M-V.", "ωB97M-V": -64.9, "PBE0-D3(BJ)": -60.1, "r²SCAN-D4": -68.0, "LC-ωPBE-D3(BJ)": -65.4, "CCSD(T)": -68.4, "ωB97M-V in C-PCM": -64.5}, {"member": "HF", "note": "The form of [NH2][Mo](=[O])(=[O])[OH] that is used has NH₃(Mo) and O(Mo) in place of the named form's NH₂(Mo) and OH(Mo), since none was found that is clearly lower by ωB97M-V.", "ωB97M-V": -81.7, "PBE0-D3(BJ)": -74.3, "r²SCAN-D4": -86.3, "LC-ωPBE-D3(BJ)": -84.7, "CCSD(T)": -83.5, "ωB97M-V in C-PCM": -75.8}, {"member": "H₃PO₄", "note": "The form of [NH2][Mo](=[O])(=[O])[OH] that is used has NH₃(Mo) and O(Mo) in place of the named form's NH₂(Mo) and OH(Mo), since none was found that is clearly lower by ωB97M-V.", "ωB97M-V": -55.5, "PBE0-D3(BJ)": -52.8, "r²SCAN-D4": -56.5, "LC-ωPBE-D3(BJ)": -61.0, "CCSD(T)": -65.5, "ωB97M-V in C-PCM": -45.8}, {"member": "HCl", "note": "The form of [NH2][Mo](=[O])(=[O])[OH] that is used has NH₃(Mo) and O(Mo) in place of the named form's NH₂(Mo) and OH(Mo), since none was found that is clearly lower by ωB97M-V.", "ωB97M-V": -78.5, "PBE0-D3(BJ)": -78.9, "r²SCAN-D4": -83.1, "LC-ωPBE-D3(BJ)": -76.0, "CCSD(T)": -91.7, "ωB97M-V in C-PCM": -77.8}, {"member": "H₂O₂, keeping its O–O bond", "note": "The form of [NH2][Mo](=[O])(=[O])[OH] that is used has NH₃(Mo) and O(Mo) in place of the named form's NH₂(Mo) and OH(Mo), since none was found that is clearly lower by ωB97M-V.", "ωB97M-V": -50.3, "PBE0-D3(BJ)": -46.6, "r²SCAN-D4": -62.8, "LC-ωPBE-D3(BJ)": -47.8, "CCSD(T)": -58.7, "ωB97M-V in C-PCM": -51.3}], "agreement": {"margin": 4.0, "all methods": {"on_each_member's_sign": {"agree": 5, "disagree": 0}, "on_each_pair's_order": {"agree": 7, "disagree": 2, "too_close_to_tell": 1}}, "PBE0-D3(BJ) against ωB97M-V": {"on_each_member's_sign": {"agree": 5, "disagree": 0}, "on_each_pair's_order": {"agree": 9, "disagree": 0, "too_close_to_tell": 1}, "mean_difference": 3.64, "mean_absolute_difference_as_percent_of_the_mean_size": 5.7, "mean_absolute_difference_in_changes_between_members_as_percent_of_their_mean_size": 20.6}, "r²SCAN-D4 against ωB97M-V": {"on_each_member's_sign": {"agree": 5, "disagree": 0}, "on_each_pair's_order": {"agree": 8, "disagree": 1, "too_close_to_tell": 1}, "mean_difference": -5.16, "mean_absolute_difference_as_percent_of_the_mean_size": 7.8, "mean_absolute_difference_in_changes_between_members_as_percent_of_their_mean_size": 28.6}, "LC-ωPBE-D3(BJ) against ωB97M-V": {"on_each_member's_sign": {"agree": 5, "disagree": 0}, "on_each_pair's_order": {"agree": 9, "disagree": 0, "too_close_to_tell": 1}, "mean_difference": -0.8, "mean_absolute_difference_as_percent_of_the_mean_size": 4.2, "mean_absolute_difference_in_changes_between_members_as_percent_of_their_mean_size": 25.1}, "CCSD(T) against ωB97M-V": {"on_each_member's_sign": {"agree": 5, "disagree": 0}, "on_each_pair's_order": {"agree": 8, "disagree": 0, "too_close_to_tell": 2}, "mean_difference": -7.38, "mean_absolute_difference_as_percent_of_the_mean_size": 11.2, "mean_absolute_difference_in_changes_between_members_as_percent_of_their_mean_size": 34.1}, "ωB97M-V in C-PCM against ωB97M-V": {"on_each_member's_sign": {"agree": 5, "disagree": 0}, "on_each_pair's_order": {"agree": 8, "disagree": 1, "too_close_to_tell": 1}, "mean_difference": 3.14, "mean_absolute_difference_as_percent_of_the_mean_size": 5.3, "mean_absolute_difference_in_changes_between_members_as_percent_of_their_mean_size": 31.4}}}]}